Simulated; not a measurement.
{"formula": "Li7USe6", "space_group": "R3", "property": "orbital make-up of the electronic states", "method": {"name": "r²SCAN, with Löwdin's projections of the states", "program": "our DFT code", "known_error": "In our tests on 61 crystals, our DFT code and VASP agreed within 0.05 eV on a centre and 1 point on a share nine times in ten, but another choice of orbitals often changes a share by 10 to 60% of itself, and typically moves a centre by 0.1 eV, or by 0.3 for an early metal's d and 0.7 for a metal's p."}, "notes": ["Our DFT code projects the states on free atoms' orbitals, made orthogonal by Löwdin's method, and our own script averages over energy, so counts and shares are approximate.", "A shell's centre is the mean energy of the middle 80% of its filled states, over all its element's atoms, and its marks are the means around their 10% and 90% points. Its count includes its share of the bonds, so a formally empty shell has one too.", "Energies are from the valence-band top, and states are counted down to −12 eV, or −17 for U 6d and Se 4p. A shell may have gaps between its marks, so its centre is a mean and needn't be a level. Weight in a distant band can pull a mark far out, and the centre too.", "In reality the 5f states of U are much changed by spin–orbit coupling and by correlation, which are left out, so their figures are only a rough guide.", "The shares of the highest filled and the lowest empty state are means over any states that are degenerate with them. Those within 0.3 eV can differ, since a flatter band nearby can outweigh that state.", "The rest of the states lies in shells that aren't named, such as most elements' outer s, or in no orbital, as between the atoms. Most metals' empty p shells aren't projected on, so their neighbours' counts and shares take in part of that weight.", "The d shell of U is wide enough to take in part of the neighbours' states, so its weight in the filled states can be too high.", "These states are calculated without spin–orbit coupling, which would split Se 4p.", "The remaining notes are on the crystal's structure and ground state.", "A partly filled 5f shell has several states in r²SCAN, and a calculation can end in one that is up to 0.1 eV per atom above the lowest, with another gap and another ranking of the magnetic orders.", "The ground state's moments on uranium are the spins alone, without the orbital moments that spin–orbit coupling brings. The real moments on uranium, and their order, may be quite different, or they may vanish.", "r²SCAN puts the filled 5f levels of uranium too high and the empty ones too low, so the real gap may be much wider than r²SCAN's.", "With spin–orbit coupling a gap in r²SCAN is usually too narrow, so it needn't be nearer the real one than the gap without.", "r²SCAN can choose the wrong magnetic order, or give one to a crystal that really has none."], "caution": "The crystal's structure or ground state is in some doubt; see the notes after the results.", "values": {"filled_shells": {"U 6d": {"electrons_per_atom": 2.7, "centre_eV": null, "lower_mark_eV": null, "upper_mark_eV": -1.3}, "U 5f": {"electrons_per_atom": 2.9, "centre_eV": -0.6, "lower_mark_eV": -1.6, "upper_mark_eV": 0.0}, "Se 4p": {"electrons_per_atom": 4.9, "centre_eV": -1.45, "lower_mark_eV": -2.7, "upper_mark_eV": -0.4}}, "shares_within_0.3_eV_of_the_valence_band_top_percent": {"Se 4p": 64, "U 5f": 34, "U 6d": 1, "the rest": 2}, "shares_within_0.3_eV_of_the_conduction_band_bottom_percent": {"U 5f": 70, "Se 4p": 25, "the rest": 5}, "shares_of_the_highest_filled_state_percent": {"U 5f": 93, "Se 4p": 7}, "shares_of_the_lowest_empty_state_percent": {"U 5f": 75, "Se 4p": 19, "the rest": 5}}, "structure": {"cell": {"a": 7.283, "c": 19.572}, "sites": [["Li", "3a", 0, 0, 0], ["Li", "9b", 0.004, 0.7051, 0.5532], ["Li", "9b", 0.0072, 0.3638, 0.4567], ["U", "3a", 0, 0, 0.3383], ["Se", "9b", 0.0288, 0.6746, 0.0861], ["Se", "9b", 0.0357, 0.3415, 0.9238]], "relaxed_in": "r²SCAN", "starting_structure": "a calculated one from the Alexandria database"}, "ground_state": {"method": "r²SCAN", "program": "our DFT code", "energy_above_hull_meV_per_atom": 21, "magnetic_order": "antiferromagnetic"}, "notes_on_the_results": {"notes": ["Part of U 6d lies far down, among the s bands, which pull its lower mark down to −11.6 eV, and can pull its centre too, which comes out at −3.56 eV, so neither is given as a value.", "The remaining notes are on the crystal's structure and ground state.", "The ground state's band edges weren't searched for again with spin–orbit coupling, so its gap with that may be too wide."]}, "run_times": {"this_property": ["Our DFT code, r²SCAN single point with density of states (28 atoms, 4×4×4 k-mesh, 9×9×9 k-mesh for the density of states, spin-polarised): 2.4 min on 16 vCPUs (AMD EPYC)."]}}